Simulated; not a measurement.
{"film": "W", "face": "W(110)", "precursor": "W(CH3)6", "co_reactants": ["CH3CH(CH3)OH"], "about": "A calculated cycle of thermal atomic layer deposition (ALD), in growth on one face of the film itself, so it says nothing of nucleation on another material. Its values are calculated, and use a measurement only where they say so. The precursor and the process may never have been tried, and volatility wasn't calculated. * marks an adsorbed species, (g) a gas and (s) a solid. Formulas show which atoms are joined, and no multiple bonds.", "caveat": "In rev-vdW-DF2's tests of this slab with Cl, CO and an adatom, a finer k-mesh than the energies' moved an energy of adsorption by up to 0.04 eV (2.1%), a wider cell (where the site was the same) by 0.010 eV (0.5%), and more held layers by 0.02 eV (0.8%), where the percentages are of those energies' mean size.", "series": ["Thermal ALD on W(110) with CH3CH(CH3)OH, in which the metal's precursor changes", "Thermal ALD on W(110) from W(CH3)6, in which the co-reactant changes", "Thermal ALD from W(CH3)6 and CH3CH(CH3)OH, in which the film or its face changes"], "conditions": "W(CH3)6 at 10 Pa for 2 s, then CH3CH(CH3)OH at 100 Pa for 10 s, each followed by 5 s in vacuum.", "method": {"slab": "The slab was cut from the crystal at rev-vdW-DF2's lattice (a = 3.172 Å), and is 6.7 Å thick, with its lowest 50% of atoms held.", "dft": "Plane-wave PAW DFT in our DFT code. Each adsorbed fragment and each step was calculated alone on a slab about 11 to 14 Å wide. Learned potentials proposed poses and paths, and rev-vdW-DF2 gave the structures and the adsorbates' harmonic vibrations. r²SCAN+rVV10, optB88-vdW and RPBE are single points on those. optB88-vdW is close kin to rev-vdW-DF2, so their agreement shows little. RPBE has no dispersion, and can leave a molecule unbound on those structures, which acts as a false barrier to its landing, so its kinetics means little for bulky precursors.", "network": "The steps were listed by rule: the loss of each ligand, the scissions of small fragments, chosen transfers of H and of ligands, and the ways to volatile products. A step outside that list may be faster. A metal complex or silane that any of our cycles doses is taken only in the pose in which it lands, even where a step makes it on the face. Some have a form that is lower by 0.2 to about 2 eV, so such a step can be far too slow. A larger ligand breaks down only by the one or two routes that a rough search with the learned potential PET-MAD found easiest, and takes H in one order. That choice matters: for one Ru precursor, adding other cycles' carbon fragments cut the growth 7 to 600 times, and the precursor's own deposition thousands of times.", "rates": "Harmonic transition-state theory, on the adsorbates' own modes less a saddle's lowest, with those under 50 cm⁻¹ raised to that, and ideal gases with their full entropy. There's no tunnelling, and equivalent paths count once. Diffusion and a molecule's landing in its adsorbed state are assumed to have no barrier. An atom joins or leaves a solid, with no barrier, as a bare adatom. On a flat face a lone one usually lies well above the solid, so the last ligand may leave more easily at a real step or island. A metal atom can also do so with one of the face's O, as at a kink, and in a further run with one halogen. Either can give etching, which may or may not be real. Where DFT's layers of a compound film's own elements, or of Al or Zn, gather into islands, atoms also pass straight between those and the solids, which can speed etching as well as growth, though a step's values are a lone adatom's. Other atoms first have to leave theirs.", "simulation": "Our own mean-field rate equations, with 15 sites a nm² and nothing fitted to measurements, ran from the clean face for up to 100 cycles. Residues can go on building up for thousands, so even a growth that isn't marked as still changing may later fall, or stop. By-products never return, one with a metal, Si or B but no C or H leaves no faster than its vapour pressure in that functional allows (where it isn't also a reactant, and the calculated solids and 100 Pa of O2 can make it up; RPBE's is often many powers of ten above the others', and can give false etching), and the face keeps its structure. In a cycle, residues stay on top and block the face, and a solid that their chemical potentials favour is only noted. The precursor was also run by itself, on the steps that all its cycles on this face share, and once more with its metal's carbides, nitrides, oxides and phosphides free to grow and one atomic layer of the film within reach. Any carbon of its own can also become graphite, with no barrier, in a third such run, and in no other. In those three its own O, and its N except on a nitride, are crowded as its other fragments are. No other solid has a surface of its own, so the model can miss the growth of an oxide that ends a real window. The cycles ended sooner only where they repeated exactly, or were very slow to integrate. Any others are marked as still changing if their deposit varied by over 5% plus 0.005 atoms a nm² in the last 30, unless they swing. A swing's mean can depend on the time steps. Bare foreign adatoms that are under 1e-20 a site name no solid, unless the face also holds islands of them, or bare carbon chains.", "crowding": "A fragment's binding weakens as in DFT's layers of it, or of one with the same two or more atoms other than H, and steeply beyond the densest, which a small cell can make too sharp for a large ligand. Any other, and NH3, is raised by the layer's spreading pressure times its van der Waals footprint, and if it's volatile by at most its binding. Any attraction in DFT's layers is left out, unless single atoms gather into islands. A gas with a calculated vapour pressure counts as volatile above 1e-4 Pa, a sharp switch that can itself start or stop the growth. Only this cycle's own layers lend their curves, so another cycle on this face may crowd the same fragment differently. A molecule that may lie on top of the layer takes almost no room, so one that evaporates slowly can pile up past a layer. A metal complex's saddle is raised as its reactants are, and any other by the mean of its two sides. There are no hydrogen bonds between unlike species, so NH3 and H2O are hindered too much. In 5678 of our rev-vdW-DF2 calculations of a fragment or a saddle in a layer of another, made after this rule was chosen, the mean rise was 0.52 eV, and 0.80 eV by this rule, whose mean error was 0.50 eV (77% of the rises' mean size). 40% of those layers were of O, CO, Cl or F, and 75% on pure metals. A full layer can jam, since a step's products need their whole size in it, which can give a false lack of growth. Growth can be very sensitive to those sizes: making one residue 7% smaller cut one cycle's a hundredfold, and giving fragments that differ only in H their own sizes, in place of one, moved some onsets by over 200 K, in several functionals alike. The model also assumes that H crowds only H, that bare metal atoms crowd only each other, that a co-reactant's own O, N, halogen, Si, B, Al or Zn species crowd only each other (but for O beside a halide or oxide precursor), and that all the rest crowd each other. In DFT's layers those groups do crowd each other. The assumption stands in for a real layer's defects and for reactions on top of it, so the groups' amounts can add up to more than a real face holds. One further run has a single group. Where a layer was calculated in two cells, and its lone fragment binds more strongly in the wider one than in the narrower, that gain is left out, as is any smaller repulsion."}, "checks_against_measurements": ["This model missed our pass mark against published processes (70% of each outcome right, and temperatures within 50 K, better than guessing their median and 75% in order). So did an earlier version, whose cases guided its changes. It ran at its own doses, on flat faces, and is fitted to no case, but wasn't built blind to any. Growth counted, self-limited or not, at any temperature that the paper tried, unless one foreign solid stayed favoured. The figures are rev-vdW-DF2's. Its new cases are too few for a pass. Of 6 processes that grew the metal, it grew it in 3, but all of those are just old cases with one more dose. In 6 that grew an oxide or a nitride, it grew no metal, but nothing else either. For 7 precursors, its temperatures of decomposition were a mean 219 K from the published ones (42% of the absolute temperature; +162 K with its sign), or 120 K (23%; +40 K) if their carbon can become graphite, against 85 K for guessing their median. Many of the published ones are only upper bounds, and one is disputed. On the old cases, which are no test of the changes, it grew the metal in 19 of the 24 that did (RPBE in 4, and rev-vdW-DF2 in 2 if every adsorbate crowds every other), and wrongly in 3 of the 11 that didn't. It was off by 78 K (16%; +58 K) in 18 lowest reported temperatures of growth, against 47 K for guessing, and by 267 K (50%; +255 K) in 8 of decomposition, or 126 K (24%; +37 K) with graphite, against 86 K. Temperatures outside 50 to 650 °C count as those ends, and without graphite 9 of the 15 precursors didn't decompose below 650 °C. Most of the processes that grew the metal burn the ligands of Ru, Rh or Ir, and none confirms the model's growth from a chloride, or of a silicide or an aluminide.", "The model also missed our pass mark on published processes for Co, Cu, Ni, Pt, W and four nitrides, with no silicide or aluminide among them. They were listed beforehand, but the model was then changed after runs on closely related cycles, and a few weren't calculated. In rev-vdW-DF2 it grew the metal in 13 of 15 that did (7 if every adsorbate crowds every other, and 4 in RPBE), though two of those were only a Cu precursor's own decomposition. The count stayed at 13 until more of nitrogen's steps were added, which made it 14, but that came after these results had been seen, so the gain is no test. It grew the metal in just 2 of 12 more that had been set aside as poorer tests. It grew a conducting nitride in 2 of 10 that did, and only from 450 °C. Of 28 that gave an oxide, another nitride or nothing, it wrongly grew the conductor in 11 (4 with that crowding), and nothing in 14. With O₂ or O₃ as the only co-reactant, all 12 processes of Co, Cu, Ni and W really gave oxides, but it gave the metal in 7. It was off by a mean 122 K (23% of the absolute temperature; +89 K with its sign) in 11 lowest reported temperatures of growth, most of all on the nitrides, against 79 K for guessing their median. In 11 temperatures of decomposition, many only bounds and none on Cu or Ni, it was off by 264 K (51%; +264 K), or 135 K (26%; +84 K) with graphite, against 66 K. Those figures count as 650 °C the 2 that didn't grow below that, and the 7 that didn't decompose (1 with graphite).", "Against the tabulated enthalpies of 26 whole reactions of 12 precursors (halides, carbonyls and RuO₄), for each molecule of precursor, the mean absolute error was 1.57 eV (47% of the mean size) in rev-vdW-DF2, 1.59 (47%) in r²SCAN+rVV10, 1.94 (57%) in optB88-vdW and 1.76 (52%) in RPBE. Every one was too far uphill in every method, so the methods' spread doesn't show this error. VASP repeated three of them in all but RPBE, and was a further 0.05 to 0.36 eV uphill (2% to 13% of the error). In rev-vdW-DF2, 93 differences between them of over 0.3 eV (5.1 on average) were 15% off, and 95% had the right sign. So rev-vdW-DF2 missed our pass mark (0.5 eV and 15%). For 3 that burn two precursors' ligands, the mean absolute error was 5.53 eV (8.9% of the mean size) in rev-vdW-DF2, 4.46 (7.1%) in r²SCAN+rVV10, 5.67 (9.1%) in optB88-vdW and 4.88 (7.8%) in RPBE. So rev-vdW-DF2 missed our pass mark (the same).", "Against 15 barriers of small molecules on Ru, Rh, Ir and NiAl, derived from measurements (three are those of functionals that match molecular beams, one of them RPBE), the mean absolute error was 0.41 eV (46% of the mean size) in rev-vdW-DF2, 0.50 (55%) in r²SCAN+rVV10, 0.35 (39%) in optB88-vdW and 0.16 (18%) in RPBE. On average rev-vdW-DF2 put the 7 from the gas 0.56 eV (77%) too low, the 5 splittings on the surface 0.29 eV (31%) too low and the 3 recombinations 0.28 eV (22%) too high. In rev-vdW-DF2, 29 differences between them of over 0.2 eV (0.87 on average) were 58% off, and 86% had the right sign. So rev-vdW-DF2 missed our pass mark (0.2 eV and 25%, with differences under 50% off and 85% right in sign). RPBE met it. Trends between faces are barely tested. No measured case had a halogen, a precursor or a large ligand, or was on Mo or a silicide.", "Against 9 binding energies of H, O and small molecules on Ru, Rh and Ir, derived from measurements, the mean absolute error was 0.33 eV (29% of the mean size) in rev-vdW-DF2, 0.49 (43%) in r²SCAN+rVV10, 0.33 (29%) in optB88-vdW and 0.29 (25%) in RPBE. In rev-vdW-DF2, all of them were too strong. RPBE's error is mostly that of NH₃ and two alkanes, which it binds too weakly or not at all. In rev-vdW-DF2, 7 differences between them of over 0.2 eV (0.61 on average) were 25% off, and 100% had the right sign. So rev-vdW-DF2 missed our pass mark (0.2 eV and 25%, with differences under 50% off and 85% right in sign). Trends between faces are barely tested. No measured case had a halogen, a precursor or a large ligand, or was on Mo or a compound."], "this_network": {"fragments": 55, "steps": {"with a saddle": 80, "with no saddle on their lowest proposed path": 1, "with an estimated top": 3}, "layers": 10}, "how_steps_are_given": "Each functional's list is the reaction energy and the barrier (electronic, in eV), and log10 of the rate constant per second at 200, 300 and 400 °C. All are for the bare face, and count from reactants that lie apart, so crowding changes them. A rate is the constant times each reactant's coverage, and a landing's is for one site at its dose's pressure. The bonds and the prefactor are rev-vdW-DF2's, and the prefactor goes with the electronic barrier at 300 °C. The lists of fastest steps rank only scissions, chosen transfers and desorption, and not additions or most other reverse steps, which may be faster.", "cycle": {"simulation": "rev-vdW-DF2's at 400 °C", "outcome": "no growth of W, with solid C favoured", "route": "A closed route for one unit of film, which doesn't run at any useful rate. It's pieced together from the commonest steps in any of that simulation's cycles, with a preference for taking up a co-reactant and for ordinary by-products.", "net": {"reaction": "W(CH3)6(g) + 3 CH3CH(CH3)OH(g) → W(s) + 3 CH3C(CH3)O(g) + 6 CH4(g)", "electronic energy, and free energy at 200, 300 and 400 °C with each gas at 1 bar, in eV": {"rev-vdW-DF2": [-5.04, -8.7, -9.4, -10.08], "r²SCAN+rVV10": [-4.93, -8.6, -9.29, -9.97], "optB88-vdW": [-4.93, -8.6, -9.29, -9.97], "RPBE": [-6.04, -9.71, -10.4, -11.09]}, "agreement": "The functionals agree on the sign at 300 °C, where they differ by up to 1.11 eV, or 12% of its mean size.", "by_other_methods": {"about": "Enthalpy at 298 K, partly from measurement. The gases and the solid's free atoms are in each method, in Gaussians, with rev-vdW-DF2's vibrations. The atoms condense by their elements' measured enthalpies of sublimation (CRC Handbook, 2000), and a compound forms from its elements in rev-vdW-DF2. It has no spin–orbit coupling, whose lowering of a heavy atom would put deposition further downhill. No rate or simulation uses it. Against the tabulated enthalpies of 12 reductions of gaseous halides and oxides by H₂, the mean absolute error was 0.46 eV (20% of the mean size) in ωB97M-V, 0.55 (23%) in ωB97M(2) and 0.35 (15%) in CCSD(T). So ωB97M-V missed our pass mark (0.5 eV and 15%). On the 26 reactions by which the slabs' methods were checked, the mean absolute error was 0.72 eV (21% of the mean size) in ωB97M-V, 0.85 (25%) in ωB97M(2) and 0.32 (9.4%) in CCSD(T). On the 3 that burn ligands, the mean absolute error was 1.68 eV (2.7% of the mean size) in ωB97M-V, 1.68 (2.7%) in ωB97M(2) and 0.32 (2.1%) in CCSD(T) (on the 1 that gave a value). No scored case had Rh or Ir.", "enthalpy_at_25_°C_eV": {"CCSD(T)": -5.53, "ωB97M-V": -5.77, "ωB97M(2)": -5.32}}}, "doses": [{"dose": "W(CH3)6", "sum": "W(CH3)6(g) + 6 H* → W(s) + 6 CH4(g)", "steps": [{"step": "W(CH3)6(g) → W(CH3)6*", "rev-vdW-DF2": [-0.84, 0.0, 3.7, 3.6, 3.6], "r²SCAN+rVV10": [-1.05, 0.0, 3.7, 3.6, 3.6], "optB88-vdW": [-0.88, 0.0, 3.7, 3.6, 3.6], "RPBE": [0.32, 0.32, -3.2, -2.5, -2.0]}, {"step": "W(CH3)6* + H* → W(CH3)5* + CH4*", "note": "Its top isn't a converged saddle, but is held where a learned potential's was. In DFT further bonds parted beyond its top.", "rev-vdW-DF2": [-3.4, 0.3, 9.3, 9.8, 10.2], "r²SCAN+rVV10": [-3.56, 0.31, 9.2, 9.7, 10.1], "optB88-vdW": [-3.08, 0.32, 9.1, 9.7, 10.1], "RPBE": [-2.66, 0.39, 8.3, 9.0, 9.5], "log10_prefactor": 12.5}, {"step": "W(CH3)5* → W(CH3)4* + CH3*", "note": "Its lowest proposed path had no saddle. Any further barrier is the height of a pose on that path over the lowest one.", "rev-vdW-DF2": [-0.69, 0.07, 12.4, 12.5, 12.6], "r²SCAN+rVV10": [-0.83, 0.05, 12.6, 12.6, 12.7], "optB88-vdW": [-0.68, 0.04, 12.6, 12.7, 12.7], "RPBE": [-0.68, 0.0, 13.0, 13.0, 13.0], "log10_prefactor": 13.1}, {"step": "W(CH3)4* → W(CH3)3* + CH3*", "rev-vdW-DF2": [-0.65, 0.05, 12.5, 12.6, 12.7], "r²SCAN+rVV10": [-0.73, 0.03, 12.7, 12.8, 12.8], "optB88-vdW": [-0.64, 0.06, 12.5, 12.5, 12.6], "RPBE": [-0.88, 0.04, 12.6, 12.7, 12.7], "bonds_at_the_saddle": "W–C 2.95 Å", "log10_prefactor": 13.0}, {"step": "W(CH3)3* → W(CH3)2* + CH3*", "rev-vdW-DF2": [-0.95, 0.19, 10.7, 11.0, 11.3], "r²SCAN+rVV10": [-1.1, 0.2, 10.6, 10.9, 11.2], "optB88-vdW": [-0.83, 0.18, 10.8, 11.1, 11.4], "RPBE": [-0.74, 0.22, 10.4, 10.8, 11.1], "bonds_at_the_saddle": "W–C 2.71 Å", "log10_prefactor": 12.7}, {"step": "W(CH3)2* → W(CH3)* + CH3*", "rev-vdW-DF2": [0.28, 0.7, 5.6, 6.8, 7.7], "r²SCAN+rVV10": [0.23, 0.78, 4.7, 6.2, 7.2], "optB88-vdW": [0.28, 0.71, 5.5, 6.8, 7.7], "RPBE": [0.13, 0.8, 4.5, 6.0, 7.0], "bonds_at_the_saddle": "W–C 3.33 Å", "log10_prefactor": 13.0}, {"step": "W(CH3)* + H* → W* + CH4*", "note": "Its top isn't a converged saddle, but is held where a learned potential's was.", "rev-vdW-DF2": [0.5, 0.82, 3.4, 5.0, 6.2], "r²SCAN+rVV10": [0.73, 0.95, 2.1, 3.9, 5.2], "optB88-vdW": [0.44, 0.86, 3.1, 4.8, 5.9], "RPBE": [0.41, 0.88, 2.8, 4.5, 5.7], "log10_prefactor": 12.3}, {"step": "CH3* + H* → CH4*", "times": "4", "rev-vdW-DF2": [0.86, 1.56, -2.5, 0.6, 2.7], "r²SCAN+rVV10": [1.15, 1.82, -5.2, -1.7, 0.7], "optB88-vdW": [0.69, 1.47, -1.5, 1.3, 3.3], "RPBE": [0.42, 1.4, -0.8, 2.0, 3.9], "bonds_at_the_saddle": "C–H 1.50 Å", "log10_prefactor": 14.3}, {"step": "CH4* → CH4(g)", "times": "6", "rev-vdW-DF2": [0.12, 0.12, 11.3, 11.3, 11.3], "r²SCAN+rVV10": [0.15, 0.15, 11.0, 11.0, 11.1], "optB88-vdW": [0.15, 0.15, 10.9, 11.0, 11.0], "RPBE": [-0.07, 0.0, 13.0, 13.0, 12.7], "log10_prefactor": 12.4}, {"step": "W* → W(s)", "reaction_energy_eV": {"rev-vdW-DF2": -1.3, "r²SCAN+rVV10": -1.36, "optB88-vdW": -1.22, "RPBE": -1.2}}]}, {"dose": "CH3CH(CH3)OH", "sum": "3 CH3CH(CH3)OH(g) → 3 CH3C(CH3)O(g) + 6 H*", "steps": [{"step": "CH3CH(CH3)OH(g) → CH3CH(CH3)OH*", "times": "3", "rev-vdW-DF2": [-1.04, 0.0, 5.0, 5.0, 4.9], "r²SCAN+rVV10": [-1.21, 0.0, 5.0, 5.0, 4.9], "optB88-vdW": [-1.09, 0.0, 5.0, 5.0, 4.9], "RPBE": [-0.25, 0.0, 3.5, 3.3, 3.1]}, {"step": "CH3CH(CH3)OH* → CH3CH(CH3)O* + H*", "times": "3", "rev-vdW-DF2": [-1.53, 0.29, 11.2, 11.5, 11.6], "r²SCAN+rVV10": [-1.74, 0.27, 11.4, 11.6, 11.8], "optB88-vdW": [-1.51, 0.33, 10.7, 11.1, 11.3], "RPBE": [-1.19, 0.45, 9.4, 10.0, 10.4], "bonds_at_the_saddle": "O–H 1.20 Å", "log10_prefactor": 14.0}, {"step": "CH3CH(CH3)O* → CH3C(CH3)O* + H*", "times": "3", "rev-vdW-DF2": [-0.12, 0.83, 5.5, 6.8, 7.7], "r²SCAN+rVV10": [-0.24, 0.82, 5.6, 6.9, 7.8], "optB88-vdW": [-0.04, 0.94, 4.4, 5.8, 6.9], "RPBE": [0.04, 0.98, 3.9, 5.5, 6.6], "bonds_at_the_saddle": "C–H 1.56 Å", "log10_prefactor": 14.1}, {"step": "CH3C(CH3)O* → CH3C(CH3)O(g)", "times": "3", "rev-vdW-DF2": [1.96, 1.96, -2.2, 1.3, 3.8], "r²SCAN+rVV10": [2.25, 2.25, -5.3, -1.2, 1.6], "optB88-vdW": [1.97, 1.97, -2.3, 1.3, 3.8], "RPBE": [0.73, 0.73, 10.9, 12.1, 13.0], "log10_prefactor": 18.6}]}]}, "competing_reactions": {"fastest_steps_of_each_reactant_and_ligand": {"W(CH3)6*": [{"step": "W(CH3)6* → W(CH3)5* + CH3*", "rev-vdW-DF2": [-4.26, 0.04, 11.7, 11.7, 11.8], "r²SCAN+rVV10": [-4.71, 0.02, 12.0, 12.0, 12.0], "optB88-vdW": [-3.77, 0.09, 11.2, 11.3, 11.4], "RPBE": [-3.08, 0.17, 10.4, 10.6, 10.8], "bonds_at_the_saddle": "W–C 2.31 Å", "log10_prefactor": 12.1}, {"step": "W(CH3)6* → W(CH2)(CH3)5* + H*", "rev-vdW-DF2": [-3.23, 0.41, 9.3, 9.9, 10.2], "r²SCAN+rVV10": [-3.65, 0.43, 9.1, 9.7, 10.1], "optB88-vdW": [-2.73, 0.47, 8.7, 9.3, 9.8], "RPBE": [-1.92, 0.58, 7.5, 8.3, 9.0], "bonds_at_the_saddle": "C–H 1.49 Å", "log10_prefactor": 13.5}, {"step": "W(CH3)6* + H* → W(CH3)5* + CH4*", "values": "as above"}, {"step": "W(CH3)6* → W(CH3)6(g)", "rev-vdW-DF2": [0.84, 0.84, 7.5, 9.0, 10.0], "r²SCAN+rVV10": [1.05, 1.05, 5.2, 7.1, 8.4], "optB88-vdW": [0.88, 0.88, 7.1, 8.7, 9.7], "RPBE": [-0.32, 0.0, 13.0, 13.1, 13.1], "log10_prefactor": 16.4}], "CH3CH(CH3)OH*": [{"step": "CH3CH(CH3)OH* → CH3CH(CH3)O* + H*", "values": "as above"}, {"step": "CH3CH(CH3)OH* → CH3CH(CH3)OH(g)", "rev-vdW-DF2": [1.04, 1.04, 6.1, 7.8, 9.0], "r²SCAN+rVV10": [1.21, 1.21, 4.3, 6.3, 7.8], "optB88-vdW": [1.09, 1.09, 5.5, 7.4, 8.7], "RPBE": [0.25, 0.25, 13.0, 13.1, 13.1], "log10_prefactor": 17.0}, {"step": "CH3CH(CH3)OH* → CH3CH(CH2)OH* + H*", "rev-vdW-DF2": [-0.56, 0.68, 6.2, 7.2, 7.9], "r²SCAN+rVV10": [-0.76, 0.65, 6.4, 7.4, 8.1], "optB88-vdW": [-0.45, 0.77, 5.2, 6.4, 7.2], "RPBE": [-0.25, 0.9, 3.8, 5.2, 6.2], "bonds_at_the_saddle": "C–H 1.46 Å", "log10_prefactor": 13.1}], "CH3*": [{"step": "CH3* → CH2* + H*", "rev-vdW-DF2": [-0.43, 0.58, 8.4, 9.3, 10.0], "r²SCAN+rVV10": [-0.52, 0.62, 8.0, 8.9, 9.6], "optB88-vdW": [-0.39, 0.6, 8.1, 9.1, 9.7], "RPBE": [-0.39, 0.62, 8.0, 9.0, 9.7], "bonds_at_the_saddle": "C–H 1.69 Å", "log10_prefactor": 14.4}, {"step": "CH3* → CH3(g)", "rev-vdW-DF2": [2.71, 2.71, -11.5, -6.5, -3.1], "r²SCAN+rVV10": [2.76, 2.76, -11.9, -6.9, -3.4], "optB88-vdW": [2.58, 2.58, -10.0, -5.3, -2.1], "RPBE": [2.09, 2.09, -4.8, -1.1, 1.5], "log10_prefactor": 17.3}]}, "the_precursor_alone": {"about": "One dose and purge of the precursor on the clean face at 400 °C, in rev-vdW-DF2's simulation.", "gases_given_off_less_taken_up_per_nm2": {"H2(g)": 21, "W(CH3)6(g)": -2.3, "CH4(g)": 0.006}, "left_on_each_nm2": {"C2*": 7.0}, "one_of_its_routes": "W(CH3)6(g) → W(s) + 9 H2(g) + 3 C2*", "steps": [{"step": "W(CH3)6(g) → W(CH3)6*", "values": "as above"}, {"step": "W(CH3)6* → W(CH3)5* + CH3*", "values": "as above"}, {"step": "W(CH3)5* → W(CH3)4* + CH3*", "values": "as above"}, {"step": "W(CH3)4* → W(CH3)3* + CH3*", "values": "as above"}, {"step": "W(CH3)3* → W(CH3)2* + CH3*", "values": "as above"}, {"step": "W(CH3)2* → W(CH2)(CH3)* + H*", "rev-vdW-DF2": [-0.2, 0.4, 10.0, 10.6, 11.0], "r²SCAN+rVV10": [-0.32, 0.43, 9.7, 10.3, 10.8], "optB88-vdW": [-0.07, 0.43, 9.7, 10.3, 10.8], "RPBE": [-0.02, 0.44, 9.6, 10.2, 10.7], "bonds_at_the_saddle": "C–H 1.62 Å", "log10_prefactor": 14.1}, {"step": "W(CH2)(CH3)* → W(CH3)* + CH2*", "rev-vdW-DF2": [0.05, 0.59, 8.0, 9.2, 10.0], "r²SCAN+rVV10": [0.03, 0.58, 8.1, 9.3, 10.1], "optB88-vdW": [-0.04, 0.51, 8.9, 9.9, 10.6], "RPBE": [-0.25, 0.35, 10.6, 11.3, 11.8], "bonds_at_the_saddle": "W–C 2.98 Å", "log10_prefactor": 14.4}, {"step": "W(CH3)* → W(CH2)* + H*", "rev-vdW-DF2": [-0.41, 0.39, 8.5, 9.0, 9.4], "r²SCAN+rVV10": [-0.53, 0.47, 7.7, 8.3, 8.8], "optB88-vdW": [-0.24, 0.49, 7.5, 8.1, 8.6], "RPBE": [0.02, 0.7, 5.2, 6.3, 7.1], "bonds_at_the_saddle": "C–H 1.56 Å", "log10_prefactor": 12.5}, {"step": "W(CH2)* → W* + CH2*", "rev-vdW-DF2": [-0.39, 0.22, 10.5, 10.8, 11.1], "r²SCAN+rVV10": [-0.41, 0.2, 10.6, 11.0, 11.2], "optB88-vdW": [-0.41, 0.21, 10.5, 10.9, 11.2], "RPBE": [-0.43, 0.22, 10.4, 10.8, 11.1], "bonds_at_the_saddle": "W–C 3.13 Å", "log10_prefactor": 12.8}, {"step": "CH3* → CH2* + H*", "times": "4", "values": "as above"}, {"step": "CH2* → CH* + H*", "times": "6", "rev-vdW-DF2": [-0.88, 0.18, 11.9, 12.1, 12.2], "r²SCAN+rVV10": [-1.08, 0.09, 12.8, 12.9, 12.9], "optB88-vdW": [-0.86, 0.22, 11.4, 11.7, 11.9], "RPBE": [-0.92, 0.15, 12.2, 12.3, 12.5], "bonds_at_the_saddle": "C–H 1.46 Å", "log10_prefactor": 13.7}, {"step": "CH* → C* + H*", "times": "6", "rev-vdW-DF2": [0.11, 1.28, 0.6, 2.8, 4.4], "r²SCAN+rVV10": [0.01, 1.27, 0.7, 2.9, 4.4], "optB88-vdW": [0.17, 1.33, 0.1, 2.3, 4.0], "RPBE": [0.25, 1.32, 0.2, 2.5, 4.1], "bonds_at_the_saddle": "C–H 1.58 Å", "log10_prefactor": 14.1}, {"step": "2 C* → C2*", "times": "3", "rev-vdW-DF2": [-0.17, 1.71, -4.8, -1.7, 0.5], "r²SCAN+rVV10": [-0.07, 1.87, -6.5, -3.1, -0.7], "optB88-vdW": [-0.24, 1.65, -4.1, -1.1, 1.0], "RPBE": [-0.37, 1.5, -2.5, 0.2, 2.2], "bonds_at_the_saddle": "C–C 2.04 Å", "log10_prefactor": 13.4}, {"step": "2 H* → H2*", "times": "9", "rev-vdW-DF2": [1.03, 1.07, 2.5, 4.6, 6.0], "r²SCAN+rVV10": [1.21, 1.23, 0.6, 3.0, 4.8], "optB88-vdW": [1.0, 1.05, 2.8, 4.7, 6.1], "RPBE": [1.01, 1.06, 2.7, 4.7, 6.1], "bonds_at_the_saddle": "H–H 1.05 Å", "log10_prefactor": 14.0}, {"step": "H2* → H2(g)", "times": "9", "rev-vdW-DF2": [0.43, 0.43, 10.3, 11.0, 11.5], "r²SCAN+rVV10": [0.58, 0.58, 8.8, 9.7, 10.4], "optB88-vdW": [0.37, 0.37, 11.0, 11.5, 11.9], "RPBE": [0.25, 0.25, 12.2, 12.6, 12.8], "log10_prefactor": 14.8}, {"step": "W* → W(s)", "values": "as above"}]}, "by_thermodynamics": {"about": "Each reactant's most favourable overall reaction by itself or with the film, whatever its rate, among the calculated solids and this network's gases, by rev-vdW-DF2's free energy at 300 °C.", "W(CH3)6": {"reaction": "5 W(s) + W(CH3)6(g) → 6 WC(s) + 9 H2(g)", "electronic energy, and free energy at 200, 300 and 400 °C with each gas at 1 bar, in eV": {"rev-vdW-DF2": [-3.92, -9.65, -10.49, -11.33], "r²SCAN+rVV10": [-2.99, -8.71, -9.55, -10.39], "optB88-vdW": [-3.48, -9.2, -10.04, -10.88], "RPBE": [-1.57, -7.3, -8.13, -8.98]}, "agreement": "The functionals agree on the sign at 300 °C, where they differ by up to 2.36 eV, or 25% of its mean size."}, "CH3CH(CH3)OH": {"reaction": "3.362 W(s) + CH3CH(CH3)OH(g) → 0.02128 W17O47(s) + 3 WC(s) + 4 H2(g)", "electronic energy, and free energy at 200, 300 and 400 °C with each gas at 1 bar, in eV": {"rev-vdW-DF2": [-1.14, -3.4, -3.68, -3.97], "r²SCAN+rVV10": [-0.8, -3.05, -3.33, -3.62], "optB88-vdW": [-1.2, -3.46, -3.74, -4.03], "RPBE": [0.18, -2.07, -2.36, -2.65]}, "agreement": "The functionals agree on the sign at 300 °C, where they differ by up to 1.38 eV, or 42% of its mean size."}}, "decomposition_in_the_gas": {"method": "Single points in Gaussian bases in our DFT code, on PBE0-D3(BJ) structures, for the single steps that a search with the learned potential OrbMol-v2 found likeliest. Saddles have transition-state theory's rates, and bonds that break without one a ceiling, from rejoining at every collision. The rates are for 10 Pa of the vapour in 100 Pa of N2, and are forward ones alone, so less is lost where the products rejoin. Surfaces, chains and routes of several steps aren't counted, and can be far faster. Against 5 measured rates of silanes' and aluminium alkyls' eliminations at high pressure, the rates were off by a mean factor of 18.1 in ωB97M-V, 19.8 in PBE0-D3(BJ) and 86.0 in r²SCAN-D4. As free-energy barriers, in ωB97M-V, 8 differences between them of over 0.2 eV (0.68 on average) were 29% off, and 100% had the right sign. So ωB97M-V missed our pass mark (tenfold, with differences under 50% off and 85% right in sign). No transition metal's rate was checked, nor the slowing at low pressure. These rates aren't in the simulation.", "W(CH3)6": {"fastest_at_400_°C": "W(CH3)6 → W(CH3)5 + CH3", "log10 of a ceiling on the calculated channels' forward rate per second at 200, 300 and 400 °C": {"ωB97M-V": [3.1, 5.5, 6.3], "PBE0-D3(BJ)": [3.7, 5.7, 6.4], "r²SCAN-D4": [4.3, 5.9, 6.5], "ωB97M(2)": [1.8, 4.8, 6.1], "CCSD(T)": [2.6, 5.3, 6.2]}}, "CH3CH(CH3)OH": {"fastest_at_400_°C": "CH3CH(CH3)OH → CH3CHCH2 + H2O", "log10 of the calculated channels' forward rate per second at 200, 300 and 400 °C": {"ωB97M-V": [-16.1, -10.9, -7.3], "PBE0-D3(BJ)": [-15.7, -10.5, -6.9], "r²SCAN-D4": [-14.0, -9.2, -5.6], "ωB97M(2)": [-16.6, -11.3, -7.6], "CCSD(T)": [-16.9, -11.6, -7.8]}}}}, "simulated_growth": {"about": "Simulated every 25 °C. Growth is the metal's atoms a nm² in the last cycle, and counts from 0.15. It's unlimited, as in chemical vapour deposition, if it's over 30 or if a dose of the precursor by itself still deposits over a quarter as much after 200 to 1,900 s of it, on the shared steps, which lack any traps or routes that this cycle's add. That deposit may then still be changing, by tenfold or more. What one reactant deposits otherwise is named at about that share, and etching is a net loss of the metal. Such rates assume an endless supply of gas. Self-limited growth needn't be saturated, since the cycle may clear the residues that stop a reactant by itself. A window is where growth is self-limited, the metal's share of the deposit is within 9 at.% of the film's, the precursor doesn't go on depositing with its residues, and no foreign solid is named. One is named only if it's favoured at the end of every dose (in unlimited growth, of the precursor's), among the elements and the incomplete set of compounds, nearly all binary, that were calculated. The face also has to hold over one atom a nm² of each of its foreign elements, even if only in whole ligands, so a solid may be favoured within a window too. Of several, the one that gains most for each of its atoms is named, though another may be more stable. All four functionals put every checked deposition from a halide, a carbonyl or RuO4 too far uphill, by about half of its enthalpy's mean size, so a lack of growth, or etching, may be false even where they agree.", "doubt": "The precursor's carbon has no sink in the model's main runs, so any that stays shuts the face, and limits the growth by assumption. A lack of deposition by the precursor alone, or a window's upper end, is therefore no sign that it's stable. In the other limit, if its carbon can also become graphite with no barrier, which may be too easy, the precursor alone first goes on depositing at 100 °C in rev-vdW-DF2. Only bare C atoms and chains become graphite, so any other fragments can jam the face, and delay that by over 100 K.", "rev-vdW-DF2": {"outcomes": {"50 to 650 °C": "no growth of W, with solid C favoured"}, "°C": [100, 150, 200, 250, 300, 350, 400], "W in a cycle": [0, 0, 0, 0, 0, 0, 0], "W from the precursor alone, with no sink for its carbon": [0, 0, 0, 0, 0, 0, 0], "W from the precursor alone, if its residues can form solids, and its carbon graphite, with no barrier": [0.99, 6.3, 6.4, 5.9, 5.5, 5.4, 5.5], "C left in broken ligands by its first dose": [14, 14, 13, 13, 14, 14, 14], "at_400_°C_where_the_cycles_give_no_growth": {"left_on_each_nm2": {"C2*": 7.0}, "most_limiting_step": "The face is still slowly filling with C, of which the doses remove less than they bring."}}, "r²SCAN+rVV10": {"outcomes": {"50 to 350 °C": "no growth of W, with solid C favoured", "375 °C": "no growth of W, with solid WC favoured", "400 to 650 °C": "no growth of W, with solid C favoured"}, "°C": [100, 150, 200, 250, 300, 350, 400], "W in a cycle": [0, 0, 0, 0, 0, 0, 0], "W from the precursor alone, with no sink for its carbon": [0, 0, 0, 0, 0, 0, 0], "W from the precursor alone, if its residues can form solids, and its carbon graphite, with no barrier": [0.026, 2.0, 8.6, 8.2, 7.7, 7.4, 7.4], "C left in broken ligands by its first dose": [14, 14, 14, 14, 14, 14, 14], "at_400_°C_where_the_cycles_give_no_growth": {"left_on_each_nm2": {"C2*": 7.0}, "most_limiting_step": "The face is still slowly filling with C, of which the doses remove less than they bring."}}, "optB88-vdW": {"outcomes": {"50 to 650 °C": "no growth of W, with solid C favoured"}, "°C": [100, 150, 200, 250, 300, 350, 400], "W in a cycle": [0, 0, 0, 0, 0, 0, 0], "W from the precursor alone, with no sink for its carbon": [0, 0, 0, 0, 0, 0, 0], "W from the precursor alone, if its residues can form solids, and its carbon graphite, with no barrier": [0.73, 4.9, 5.8, 5.2, 4.7, 4.4, 4.3], "C left in broken ligands by its first dose": [13, 14, 13, 13, 14, 14, 14], "at_400_°C_where_the_cycles_give_no_growth": {"left_on_each_nm2": {"C2*": 7.0}, "most_limiting_step": "The face is still slowly filling with C, of which the doses remove less than they bring."}}, "RPBE": {"outcomes": {"50 to 75 °C": "no growth of W, with solid C favoured", "100 to 650 °C": "no growth of W, with solid WC favoured"}, "°C": [100, 150, 200, 250, 300, 350, 400], "W in a cycle": [0, 0, 0, 0, 0, 0, 0], "W from the precursor alone, with no sink for its carbon": [0, 0, 0, 0, 0, 0, 0], "W from the precursor alone, if its residues can form solids, and its carbon graphite, with no barrier": [0, 0, 0, 0, 0, 0, 0], "still_changing_in_the_last_cycle": "600 °C", "C left in broken ligands by its first dose": [0, 0, 0, 0, 0, 0, 0.0089], "at_400_°C_where_the_cycles_give_no_growth": {"left_on_each_nm2": {"C2*": 3.8, "O*": 2.4, "C*": 0.064}, "most_limiting_step": "The face is still slowly filling with C, of which the doses remove less than they bring."}}, "rev-vdW-DF2, if every adsorbate crowds every other": {"50 to 75 °C": "no growth of W, with solid WC favoured", "100 to 225 °C": "no growth of W, with solid C favoured", "250 to 650 °C": "no growth of W, with solid WC favoured"}}, "one_simulated_cycle": {"about": "Cycle 100 of rev-vdW-DF2's simulation at 400 °C, on each nm². Only the largest amounts are given.", "doses": [{"dose": "W(CH3)6", "gases_given_off_less_taken_up": {}, "left_after_its_purge": {"C2*": 7.0}}, {"dose": "CH3CH(CH3)OH", "gases_given_off_less_taken_up": {}, "left_after_its_purge": {"C2*": 7.0}}]}, "simulated_window_up_to_400_°C": {"rev-vdW-DF2": "none", "r²SCAN+rVV10": "none", "optB88-vdW": "none", "RPBE": "none", "agreement": "No functional has one.", "rev-vdW-DF2, if every adsorbate crowds every other": "none"}}